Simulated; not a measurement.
{"formula": "Cr3O8", "space_group": "C2/m", "property": "one free layer's structure and bands, and the energy to peel it off the crystal", "method": {"name": "r²SCAN+U+rVV10 (U = 1 eV on Cr), with HSE06 for the gap that is marked so", "program": "dft", "known_error": "Layers with moments or a Hubbard U are all but untested against measurement, and in our tests of r²SCAN+rVV10 on others its exfoliation energies lay within the wide scatter of measurements for three crystals and 35% under the one measurement for a fourth, the gaps of 11 monolayers were on average a fifth narrower than tunnelling spectra give on a substrate (which itself narrows them), and the ionisation energies of three dichalcogenides were within 0.15 eV of the usual values on a substrate, so that with the narrow gaps their affinities came out 0.4 to 0.6 eV too large, while wide-gap BN's ionisation energy was 1.5 eV too small. Those tests were all without HSE06."}, "notes": ["The gap is called direct or indirect in the zone of the layer's magnetic cell.", "Here k is in the reciprocal vectors of the layer's cell.", "The layer's gap and levels depend on the Hubbard U, and on the program: in our tests on three such layers, two programs' gaps differed by 0.03 to 0.5 eV.", "The layer's values leave out spin–orbit coupling.", "The free layer keeps the order of spins that it has within the crystal, and no other was tried.", "The crystal's spins or orbitals distort it. The bulk structure given here averages that out, but the layer keeps it, and its strain and contacts are counted from the distorted crystal.", "The shortest contact between the crystal's layers is O–O.", "The layer was relaxed with about 14 Å of vacuum between its images, keeping its symmetry, and wasn't tested for distortions or unstable vibrations.", "The space group and the ground state are the bulk crystal's, as are the sizes of the errors in the later notes, though their warnings about the method hold for the layer too.", "The remaining notes are on the crystal's structure and ground state.", "r²SCAN+U+rVV10 can choose the wrong magnetic order, or give one to a crystal that really has none."], "caution": "Some of these results are doubtful; see the notes after them.", "structure": {"free_layer": {"layer_group_in_its_standard_setting": "p-1", "cell": {"a": 4.938, "b": 9.248, "gamma": 91.39}, "columns": ["element", "x", "y", "height_Å", "moment_within_its_sphere_μB"], "atoms": [["Cr", 0.2113, 0.5723, -1.509, 0.03], ["Cr", 0.7113, 0.0723, -1.509, -0.03], ["Cr", 0.25, 0.25, 0.0, -1.62], ["Cr", 0.75, 0.75, 0.0, 1.62], ["Cr", 0.2887, 0.9277, 1.509, 0.03], ["Cr", 0.7887, 0.4277, 1.509, -0.03], ["O", 0.3361, 0.5791, -2.936, 0.0], ["O", 0.8361, 0.0791, -2.936, 0.0], ["O", 0.4233, 0.1658, -1.481, 0.04], ["O", 0.9233, 0.6658, -1.481, -0.04], ["O", 0.1367, 0.3976, -1.091, 0.06], ["O", 0.6367, 0.8976, -1.091, -0.06], ["O", 0.4232, 0.6409, -0.398, -0.01], ["O", 0.9232, 0.1409, -0.398, 0.01], ["O", 0.0768, 0.8591, 0.398, -0.01], ["O", 0.5768, 0.3591, 0.398, 0.01], ["O", 0.3633, 0.1024, 1.091, 0.06], ["O", 0.8632, 0.6024, 1.091, -0.06], ["O", 0.0767, 0.3342, 1.481, 0.04], ["O", 0.5767, 0.8342, 1.481, -0.04], ["O", 0.1639, 0.9209, 2.936, 0.0], ["O", 0.6639, 0.4209, 2.936, 0.0]], "relaxed_in": "r²SCAN+U+rVV10 (U = 1 eV on Cr)"}, "bulk_crystal": {"cell": {"a": 8.709, "b": 5.363, "c": 5.848, "beta": 89.1}, "sites": [["Cr", "2a", 0, 0, 0], ["Cr", "4i", 0.3539, 0, 0.259], ["O", "4i", 0.2157, 0, 0.0717], ["O", "4i", 0.2902, 0, 0.5103], ["O", "8j", 0.035, 0.2451, 0.7798]], "relaxed_in": "r²SCAN+U+rVV10 (U = 1 eV on Cr)", "starting_structure": "a calculated one from the Materials Project"}}, "values": {"exfoliation_energy_meV_per_Å2": null, "layer_band_gap_eV": null, "layer_spacing_in_the_crystal_Å": 5.85, "shortest_contact_between_layers_Å": 2.77}, "ground_state": {"method": "r²SCAN+U+rVV10", "program": "dft", "energy_above_hull_meV_per_atom": 99, "magnetic_order": "antiferromagnetic"}, "notes_on_the_results": {"notes": ["The state of the free layer is in doubt, since its cell was still changing at our limit on its steps. So the relaxed layer's figures are unreliable, and none is given as a value. Its structure is given as its runs left it.", "The layer's gap comes out indirect, with its valence top at k = (0.5, 0) and its conduction bottom at Γ, but by under 0.1 eV, too little for the method to settle.", "In HSE06, by the DFT code, at the same positions and without spin–orbit coupling, the layer's gap is 2.29 eV. The crystal's gap in HSE06 is 2.05 eV.", "The cell given is the layer's magnetic one, with 2 times the area of its chemical cell.", "The remaining notes are on the crystal's structure and ground state.", "The crystal's relaxation moved far from the starting structure.", "Another structure of this formula, one from Alexandria in space group Pnnm, lies 7 meV per atom below the crystal.", "In its magnetic order, a distortion shifts atoms by up to 0.01 Å, which is averaged out in the structure that is given.", "In our tests on oxides of tetravalent or pentavalent Cr, so narrow a gap in r²SCAN with a U was typically a quarter of HSE06's. So it may be several times too narrow, though the only one that we could set against measurement was too wide."]}, "run_times": {"this_property": ["r²SCAN+U+rVV10 single point, 4 runs (22 atoms, 168 k-points, spin-polarised): 43 to 58 s each on 4 vCPUs (Intel Xeon 6975P-C), summing to 3.4 min.", "r²SCAN+U+rVV10 single point, 6 runs (22 atoms, spin-polarised): from 19 s (168 k-points) to 41 s (28 k-points, cell with vacuum) on 16 vCPUs (AMD EPYC), summing to 2.8 min.", "r²SCAN+U+rVV10 relaxation in a fixed cell, 11 runs (22 atoms, 24 k-points, spin-polarised, cell with vacuum): from 43 s (7 steps) to 2.0 min (8 steps) on 16 vCPUs, summing to 11 min.", "r²SCAN+U+rVV10 relaxation in a fixed cell (22 atoms, 24 k-points, spin-polarised, cell with vacuum, 6 steps): 7 s on one H100 GPU.", "r²SCAN+U+rVV10 single point with band energies, 2 runs (22 atoms, 28 k-points, spin-polarised, cell with vacuum): 68 s (bands at 35 k-points) and 1.8 min (bands at 69 k-points) on 16 vCPUs (AMD EPYC).", "HSE06 single point with band energies (22 atoms, 6 k-points, bands at 4 k-points, spin-polarised, cell with vacuum): 47 s on 32 vCPUs (AMD EPYC).", "HSE06 single point with band energies (22 atoms, 24 k-points, bands at 3 k-points, spin-polarised): 38 s on 16 vCPUs (AMD EPYC 9R45).", "Together these used 5.4 vCPU-hours and 7 s of an H100."]}}